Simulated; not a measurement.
{"formula": "Ag2GeTeS2", "space_group": "Imm2", "property": "band gap", "method": {"name": "HSE06, without phonons or spin–orbit coupling, but for the values that name the coupling", "program": "dft", "known_error": "In our tests on 80 compounds of Cu or Ag, HSE06 missed the measured gap by 0.35 eV on average, and was usually too narrow."}, "notes": ["The change that spin–orbit coupling makes to the gap is from HSE06 made self-consistent with it.", "The remaining notes are on the crystal's structure and ground state.", "The ground state's two gaps alone don't show whether spin–orbit coupling has inverted the bands."], "values": {"band_gap_eV": 0.98, "gap_type": "direct", "valence_top_at": "Γ", "conduction_bottom_at": "Γ", "least_direct_gap_eV": 0.98, "band_gap_with_spin_orbit_eV": 0.96, "least_direct_gap_with_spin_orbit_eV": 0.96}, "structure": {"cell": {"a": 4.113, "b": 11.946, "c": 6.062}, "sites": [["Ag", "4d", 0, 0.3204, 0], ["Ge", "2a", 0, 0, 0.0779], ["Te", "2b", 0, 0.5, 0.3006], ["S", "4d", 0, 0.1576, 0.2643]], "relaxed_in": "r²SCAN+rVV10", "starting_structure": "a calculated one, made by putting other elements into a structure from the Materials Project or the Crystallography Open Database and relaxing it with the learned potential PET-OMat"}, "ground_state": {"method": "r²SCAN+rVV10", "program": "dft", "energy_above_hull_meV_per_atom": 37, "band_gap_eV": 0.4, "band_gap_with_spin_orbit_eV": 0.39, "magnetic_order": "none"}, "run_times": {"this_property": ["HSE06 single point with band energies (6 atoms, 135 k-points, bands at 1 k-point): 2.4 min on 16 vCPUs (Intel Xeon).", "HSE06 single point (6 atoms, 135 k-points): 54 s on 16 vCPUs (AMD EPYC).", "HSE06+SOC single point with band energies (6 atoms, 135 k-points, bands at 1 k-point): 8.5 min on 16 vCPUs (AMD EPYC).", "Together these used 3.1 vCPU-hours."]}}